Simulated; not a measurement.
{"formula": "La2Pd6Sb", "space_group": "C2/m", "property": "Mössbauer parameters", "of": {"nucleus": "121Sb"}, "method": {"name": "r²SCAN", "program": "dft", "known_error": "In our tests its isomer shifts missed 16 measured ones by 0.5 mm/s on average, and its quadrupole couplings missed 83 measured ones of various elements, three of them Sb's, by 10% in the median."}, "notes": ["The parameters are for atoms at rest. Velocities are for the γ ray of 37.13 keV. The coupling is eQVzz, for the ground level's tabulated quadrupole moment Q of −543 mb (Stone, IAEA, INDC(NDS)-0833, 2021).", "The isomer shift is against InSb, from the density at the nucleus by a straight line that is fitted to the measured shifts of 16 sites. In our tests that line put InSb itself at +0.47 mm/s, and not at zero. How well it ranks similar crystals hasn't been tested.", "Spin–orbit coupling is left out, which can move the gradients at and beside Sb. In our tests it moved some heavy elements' by next to nothing, and Bi's in Bi₂Se₃ by over half."], "values": {"sites": {"Sb": {"isomer_shift_mm_per_s": 2.3, "quadrupole_coupling_mm_per_s": -1.44, "Vzz_1e21_V_per_m2": 3.29, "asymmetry": 0.22, "Vzz_axis": "at 67° to its shortest bond (to Pd)"}}}, "structure": {"cell": {"a": 10.005, "b": 5.78, "c": 6.408, "beta": 103.15}, "sites": [["La", "4i", 0.3643, 0, 0.1833], ["Pd", "4i", 0.1215, 0, 0.6777], ["Pd", "8j", 0.1401, 0.2603, 0.3216], ["Sb", "2a", 0, 0, 0]], "relaxed_in": "r²SCAN", "starting_structure": "a calculated one from the Alexandria database"}, "ground_state": {"method": "r²SCAN", "program": "dft", "energy_above_hull_meV_per_atom": 55, "magnetic_order": "none"}, "notes_on_the_results": {"notes": ["By Löwdin's projections, Sb's valence shell holds 1.48 s and 3.50 p electrons, of which the p orbital along the axis of Vzz holds 1.15 electrons, and the two across it 1.17 each on average. These counts move charge from anions to cations, so they compare only between sites with like neighbours, and to about 0.03 electron. In our tests an imbalance of under 0.2 electron followed the gradient poorly. In a few test crystals an s electron was worth about −19 mm/s of shift, and a p electron +1."]}, "run_times": {"this_property": ["r²SCAN single point with electric field gradients, 2 runs (9 atoms): 23 s (1,089 k-points) and 34 s (2,156 k-points) on 16 vCPUs (AMD EPYC).", "r²SCAN single point (9 atoms, 540 k-points): 18 s on 16 vCPUs (AMD EPYC).", "Together these used 20 vCPU-minutes."]}}